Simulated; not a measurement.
{"formula": "Cs2NaErF6", "space_group": "Fm-3m", "property": "Bader charges", "method": {"name": "r²SCAN, with Bader's analysis of the density", "program": "our DFT code", "known_error": "In our tests on ten compounds of lanthanides with 4f in the core, our DFT code's charge on the lanthanide was 0.03 to 0.08 e higher than VASP's, and no other element's differed by more."}, "notes": ["A Bader charge is not an oxidation state: in a salt it's usually smaller, and in an alloy it also counts how the atoms share the space.", "Our own script averages the atoms' charges, and gives any maximum of the density on a bond between two like atoms of a non-metal or metalloid to those atoms.", "The remaining notes are on the crystal's structure and ground state.", "Er is calculated as trivalent, with its 4f electrons held in the core, so their moment and levels are left out. Its PAW file is pslibrary's, regenerated with an added f projector that was set by agreement with VASP.", "The gap in r²SCAN is usually too narrow, but the 4f levels that are left out, above all Pr's and Tb's, can really lie inside a wide gap, and make the real one narrower still."], "structure": {"cell": {"a": 8.986}, "sites": [["Cs", "8c", 0.25, 0.25, 0.25], ["Na", "4a", 0, 0, 0], ["Er", "4b", 0.5, 0.5, 0.5], ["F", "24e", 0.2608, 0, 0]], "relaxed_in": "r²SCAN", "starting_structure": "a calculated one from the Materials Project"}, "values": {"mean_charges_e": {"Cs": 0.91, "Na": 0.91, "Er": 2.32, "F": -0.84}, "mean_basin_volumes_Å3": {"Cs": 32.4, "Na": 8.3, "Er": 12.2, "F": 16.0}}, "ground_state": {"method": "r²SCAN", "program": "our DFT code", "energy_above_hull_meV_per_atom": 0, "magnetic_order_without_4f_moments": "none"}, "run_times": {"this_property": ["Our DFT code, r²SCAN single point with Bader charges (10 atoms, 6×6×6 k-mesh): 6 s on 4 vCPUs (AMD EPYC)."]}}